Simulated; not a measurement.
{"formula": "La4CuGe3", "space_group": "Pmm2", "property": "Bader charges", "method": {"name": "r²SCAN, with Bader's analysis of the density", "program": "our DFT code", "known_error": "In our tests on over 100 crystals, our DFT code's and VASP's mean charges of an element differed by 0.01 e in the median, and by about 0.3 e at most, in perchlorates, where our DFT code's match a calculation with all the electrons."}, "notes": ["Sites are numbered by element in the order of the structure's list, and are given only where an element's atoms differ by 0.05 e or more.", "A Bader charge is not an oxidation state: in a salt it's usually smaller, and in an alloy it also counts how the atoms share the space.", "Our own script averages the atoms' charges, and gives any maximum of the density on a bond between two like atoms of a non-metal or metalloid to those atoms.", "Electrons between the atoms, as in an electride, count as an atom's unless the density has a maximum there.", "The remaining notes are on the crystal's structure and ground state.", "r²SCAN can give a metal moments that are too large, or that the real one lacks, and can choose the wrong order."], "values": {"mean_charges_e": {"La": 1.24, "Cu": -0.98, "Ge": -1.32}, "charges_of_unlike_sites_e": {"La1": 1.2, "La2": 1.3, "La3": 1.27, "La4": 1.19, "Ge1": -1.24, "Ge2": -1.48, "Ge3": -1.25}, "mean_basin_volumes_Å3": {"La": 26.3, "Cu": 24.0, "Ge": 28.6}}, "structure": {"cell": {"a": 4.2, "b": 4.465, "c": 11.462}, "sites": [["La", "1a", 0, 0, 0], ["La", "1b", 0, 0.5, 0.4975], ["La", "1c", 0.5, 0, 0.7168], ["La", "1d", 0.5, 0.5, 0.2191], ["Cu", "1a", 0, 0, 0.3037], ["Ge", "1b", 0, 0.5, 0.7839], ["Ge", "1c", 0.5, 0, 0.4283], ["Ge", "1d", 0.5, 0.5, 0.9318]], "relaxed_in": "r²SCAN", "starting_structure": "a calculated one from the Alexandria database"}, "ground_state": {"method": "r²SCAN", "program": "our DFT code", "energy_above_hull_meV_per_atom": 121, "magnetic_order": "ferrimagnetic", "kind_of_order_is_decided_in_this_method": false}, "run_times": {"this_property": ["Our DFT code, r²SCAN single point with Bader charges (8 atoms, 504 k-points, spin-polarised): 89 s on 16 vCPUs (AMD EPYC)."]}}